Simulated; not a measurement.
{"film": "amorphous In–Al oxide (In:Al = 2:1)", "defect": "one added H", "series": "Added H atoms in amorphous In–Al oxide (In:Al = 2:1), from site to site", "method": "Plane-wave PAW DFT in our DFT code, at the one k-point (¼, ¼, ¼) and at the film's own fixed lattice. r²SCAN found the structures, with the middle of a smooth cutoff at 330 eV in the searches and then at 540 eV. HSE06, DD-PBE0 and HISS are single points at those structures, at 510 eV. DD-PBE0 has 1/ε∞ = 0.284 of exact exchange, by the film's calculated ε∞, and HISS is a double range-separated hybrid. An even number of electrons was relaxed without spin, and then tested for a lower magnetic state in r²SCAN, but in the hybrids only at saddles with a narrow gap. \"HSE06, relaxed\" is no single point, but has each structure converged again in HSE06. At each charge DFT relaxed starting structures about the site, and for a full shell that stayed there a learned potential proposed more. The lowest form at the site was taken, which needn't be the lowest in the cell. Where hops were searched, it then settled, step by step, into any lower minimum that it reaches with its electrons kept, either over less than 0.2 eV or, if that minimum is no hop away, by a way no higher than its lowest hop. Values are for the settled form unless they say otherwise. H was searched throughout one sphere, of radius 3.5 Å about an O, so its forms lie at different places. At +1 it's a hydroxyl. At −1 it was searched as H⁻ on metal, and separately as a hydroxyl beside two electrons that metals trap within 4.2 Å of the H, and a level takes the lower of those in each method unless it says otherwise. That second search mostly began by drawing two metals together as the O between them made way, or by making room for a lone pair on any Sn, Sb or Ge. It had no learned potential, hops or settling, so how fast its form arises is unknown, and charge 0 wasn't started from it. A hop moves an O or H by over 1.5 Å to another site, or changes what an H is bonded to. It keeps any trapped electrons at every minimum and saddle on its way, and in r²SCAN has a barrier back of at least 0.15 eV. Its barrier is r²SCAN's highest saddle over the start, with no zero-point energy or correction for images. Where it has several, those within 0.1 eV of that one were tested too, and some lower ones, as where its prefactor is large. Its rate adds the waiting time over any of them that lengthens the wait by a quarter or more in some method. An untested one may still be the slowest. A rate is along that one way, and counts no time in any minimum but the start. A hop's end may fall further. A single hop may be undone, so these aren't the activation energies of diffusion. Climbing-image nudged elastic bands (NEBs) ran towards the likeliest neighbouring minima. A saddle was sought at each hump, and any that converged was relaxed down both sides, until saddles, or NEBs with no hump, joined the two ends, or a few rounds had run. The lowest hops found are given, with each sort of end in turn. Rates are from harmonic transition-state theory with quantum modes and no thermal expansion, times Skodje and Truhlar's tunnelling factor for a parabolic barrier. A prefactor is one saddle's rate divided by exp(−barrier/kT), so it includes the zero-point energy, which the barrier leaves out. Every method's rate has r²SCAN's prefactor, in which any other mode within 15 cm⁻¹ of zero counts as 15. The modes are the whole cell's, at the lower cutoff. Structures and charges are r²SCAN's. A metal counts as bonded to O and to H within 2.65 and 2.45 Å for In and 2.35 and 2.2 Å for Al. A bond to O is broken or made if it passes that by 0.15 Å on both sides. Coordinates are in Å from the O, the vacant site, the H or the middle of two H.", "film's_making": "The film is modelled by 6 cubic and periodic cells of 150 atoms, with no surface and no hydrogen of their own. They're fully oxidised (In at +3, Al at +3), so no cation dopes them, and they have no carriers. A learned potential cooled each from a melt, at 30 K/ps from 1,900 to 700 K, at no pressure. Its cations began mixed at random, and cells so small can't show whether they would separate. r²SCAN relaxed the cells to zero pressure, though a cube keeps a shear stress, mostly of 1 to 2 GPa, and aged them: it put a vacancy (neutral, and +2) or a proton at each O, or a hydride beside each metal atom, relaxed, undid that and relaxed again, and kept forms that were over 0.04 eV lower with no O–O or metal–metal bond. A wider search can still find lower ones. A sputtered or ALD film isn't made so, and its structure may differ.", "known_errors": "A random sample of defects was repeated, across some tens of amorphous oxides of In or Sn with various other cations. At the same structures, 55 r²SCAN barriers differed in VASP by 0.04 eV (root mean square; 5% of their mean). Against the RPA at the same structures, 227 barriers differed by 14% of their mean in r²SCAN, 8% in HSE06, 7% in DD-PBE0 and 18% in HISS (root mean squares). On average r²SCAN's were 7% lower, and HISS's 7% higher. The following tests are of the same methods in amorphous In–Ga–Zn oxides, and not in this film. At 34 sites r²SCAN's search was repeated with twice the effort and another seed. Of their 50 lowest barriers, 37 stayed within 0.05 eV. The rest moved by a median of 24%, and three several-fold, mostly as the defect began in another form. At the full cutoff and with opposite finite differences, 12 hops' r²SCAN prefactors moved by 0.08 of a decade (root mean square; 20%), but the harmonic approximation itself wasn't tested. Converged again in cells eight times as large, in r²SCAN at the lower cutoff, 61 barriers moved by 0.10 eV (root mean square; 12% of their mean), and most where the defect rearranges the film widely. Nine more had saddles whose filled level lay over r²SCAN's conduction edge or within 0.3 eV of it, and at least four of those ionised. Even with their electrons kept at the defect, the nine fell by 25% on average (17% in HSE06 at those structures), and two by over 75%. ", "lab_check": "Nothing that this method gives for defects in this film has been checked against measurements. Against six measured amorphous oxides with Sn or Mg, HSE06's gaps were on average 31% too narrow, and HISS's and DD-PBE0's 12 and 15% off (root mean squares). What follows is of the same method in oxides of In, Ga and Zn alone. We found no measurement of single hops in a film, or of H⁻'s, so only H⁺'s long-range diffusion was tested. For H⁺ in crystalline In₂O₃, HSE06's diffusivity at 450 °C was 6 times the measured one, within our bar of 30 times, but its activation energy was 44% (0.21 eV) too high, which misses our bar of 25%. In amorphous InGaZnO₄, HSE06's diffusivity (a geometric mean of eight cells) was off from four measured ones by a factor of 12 (from the logarithms' root mean square), within the bar of 30, being about 12 times too low at 100 °C and 19 times too high at 400. Its activation energy was 54% (0.44 eV) over the slope through those four, which misses the bar of 25%, and the other methods' were 46 to 68% over. The search was widened after the first comparison, in which HSE06 had a factor of 14 and 61%. The four are from one study, by way of a later paper's figure, of films rich in H whose ratio we took to be 1:1:1, and don't lie on one line: deuterium's slope up to 200 °C is 0.89 eV, and H's from 300 °C is 1.29. In crystalline ZnO, where we set no bar as measured slopes disagree, HSE06's diffusivity at 300 °C was about 85 times two measured ones, which traps may lower. Models of films' anneals and transistors' drift that were built on like calculations have missed their tests against measurements.", "cell": {"atoms": "In40 Al20 O90", "side_Å": 12.48, "film's_density_g/cm³": 5.73}, "site": "cell 1, site 133, an O that was chosen at random, apart from its cell's others", "charges": [{"charge": "+1", "start": {"hydrogen_is": "a hydroxyl", "hydrogen": [{"nearest_O_Å": 1.015, "next_O_Å": 1.52, "between_those_O_Å": 2.52, "nearest_O's_metals": "Al at 1.99 Å (5 O), In at 2.22 Å (5 O), In at 2.35 Å (6 O)", "Bader_charge_e": 0.61}]}, "search": "17 relaxations at neighbouring places, 22 NEBs and 24 saddles", "hops": [{"hop": "the proton moves to another O", "saddles_on_the_way": 2, "H_moves_Å": [3.12], "film's_change": {"furthest_move": "In by 0.77 Å", "move_over_0.5_Å": "1 In", "bonds_broken": "2 In–O", "bonds_made": "1 In–O"}, "saddle": {"its_unstable_mode_moves_most": "H", "hydrogen": [{"nearest_O_Å": 1.189, "next_O_Å": 1.27, "between_those_O_Å": 2.43, "nearest_O's_metals": "In at 2.11 Å (5 O), In at 2.17 Å (5 O), In at 2.35 Å (5 O)", "Bader_charge_e": 0.62}], "atoms_within_3.5_Å_of_the_moving_H_xyz": "H 0.00 0.00 0.00; O -0.98 -0.50 0.45; O 0.82 0.80 -0.54; In 0.62 1.87 1.38; In -1.96 -0.01 -1.43; O -0.45 -0.95 -2.53; O 0.45 0.30 2.78; O -1.65 2.09 1.02; In -1.11 -2.51 1.05; O 0.49 -3.05 -0.43; In 2.97 1.00 -0.81; Al 0.31 -2.46 -2.09; In 0.48 2.49 -2.02; In -2.65 0.44 1.82; O -1.72 2.03 -1.99; O 2.80 1.58 1.22", "imaginary_wavenumber_cm⁻¹": 948}, "end": {"hydrogen_is": "a hydroxyl", "hydrogen": [{"nearest_O_Å": 1.002, "next_O_Å": 1.6, "between_those_O_Å": 2.56, "nearest_O's_metals": "In at 2.16 Å (5 O), In at 2.25 Å (6 O), In at 2.26 Å (6 O)", "Bader_charge_e": 0.63}]}, "end_over_the_start_eV": {"r²SCAN": 0.07, "HSE06": 0.06, "DD-PBE0": 0.07, "HISS": 0.07, "HSE06, relaxed": 0.06}, "barrier_eV": {"r²SCAN": 0.55, "HSE06": 0.61, "DD-PBE0": 0.63, "HISS": 0.7, "HSE06, relaxed": 0.61}, "barrier's_range_across_methods": {"eV": 0.15, "percent_of_their_mean": 23}, "zero-point_change_eV": -0.15, "other_saddles_that_slow_it": [{"over_r²SCAN's_highest_eV": {"r²SCAN": -0.09, "HSE06": -0.12, "DD-PBE0": -0.14, "HISS": -0.19}, "imaginary_wavenumber_cm⁻¹": 168, "zero-point_change_eV": -0.03, "prefactor_THz": {"100 °C": 20.0, "250 °C": 21.0, "400 °C": 23.0}}], "rates": {"100 °C": {"prefactor_THz": 760.0, "log10_of_the_rate_per_second": {"r²SCAN": 6.9, "HSE06": 6.4, "DD-PBE0": 6.2, "HISS": 5.4, "HSE06, relaxed": 6.3}, "range_in_decades": 1.5, "H's_rate_over_D's": 1.7}, "250 °C": {"prefactor_THz": 290.0, "log10_of_the_rate_per_second": {"r²SCAN": 8.7, "HSE06": 8.3, "DD-PBE0": 8.2, "HISS": 7.7, "HSE06, relaxed": 8.3}, "range_in_decades": 1.1, "H's_rate_over_D's": 1.5}, "400 °C": {"prefactor_THz": 180.0, "log10_of_the_rate_per_second": {"r²SCAN": 9.7, "HSE06": 9.4, "DD-PBE0": 9.3, "HISS": 8.9, "HSE06, relaxed": 9.4}, "range_in_decades": 0.8, "H's_rate_over_D's": 1.4}}, "notes": ["Its rates, and H's over D's (in r²SCAN), count the other saddle given too, while the barrier and the prefactor beside them are those of r²SCAN's highest alone. A height over it is from single points at both saddles, as the search left them, with spin tested only at a narrow gap. Relaxed HSE06 takes HSE06's."]}, {"hop": "the proton moves to another O", "saddles_on_the_way": 2, "H_moves_Å": [3.03], "film's_change": {"furthest_move": "In by 0.62 Å", "move_over_0.5_Å": "1 In", "bonds_broken": "1 In–O", "bonds_made": "1 In–O"}, "saddle": {"its_unstable_mode_moves_most": "H", "hydrogen": [{"nearest_O_Å": 1.213, "next_O_Å": 1.25, "between_those_O_Å": 2.42, "nearest_O's_metals": "Al at 1.97 Å (5 O), In at 2.18 Å (5 O), In at 2.21 Å (7 O)", "Bader_charge_e": 0.6}], "atoms_within_3.5_Å_of_the_moving_H_xyz": "H 0.00 0.00 0.00; O 0.11 -1.18 -0.24; O -0.19 1.21 -0.23; In 0.10 -0.09 -2.16; Al -1.03 -1.64 1.29; O -0.04 -0.56 2.29; O -2.36 -0.67 0.46; In 1.07 2.19 1.11; In -2.38 1.41 -0.41; In 2.09 -0.57 2.03; O -2.10 0.26 -2.22; O 2.29 -0.20 -2.09; O 2.85 1.08 0.65; In 1.04 -3.16 -0.13", "imaginary_wavenumber_cm⁻¹": 1011}, "end": {"hydrogen_is": "a hydroxyl", "hydrogen": [{"nearest_O_Å": 0.986, "next_O_Å": 1.98, "between_those_O_Å": 2.9, "nearest_O's_metals": "In at 2.14 Å (5 O), In at 2.26 Å (6 O), In at 2.57 Å (6 O)", "Bader_charge_e": 0.6}]}, "end_over_the_start_eV": {"r²SCAN": 0.48, "HSE06": 0.51, "DD-PBE0": 0.51, "HISS": 0.55, "HSE06, relaxed": 0.51}, "barrier_eV": {"r²SCAN": 0.82, "HSE06": 0.86, "DD-PBE0": 0.88, "HISS": 0.94, "HSE06, relaxed": 0.86}, "barrier's_range_across_methods": {"eV": 0.12, "percent_of_their_mean": 14}, "zero-point_change_eV": -0.12, "rates": {"100 °C": {"prefactor_THz": 350.0, "log10_of_the_rate_per_second": {"r²SCAN": 3.4, "HSE06": 2.9, "DD-PBE0": 2.7, "HISS": 1.8, "HSE06, relaxed": 2.9}, "range_in_decades": 1.6, "H's_rate_over_D's": 4.4}, "250 °C": {"prefactor_THz": 110.0, "log10_of_the_rate_per_second": {"r²SCAN": 6.1, "HSE06": 5.7, "DD-PBE0": 5.6, "HISS": 4.9, "HSE06, relaxed": 5.7}, "range_in_decades": 1.2, "H's_rate_over_D's": 2.7}, "400 °C": {"prefactor_THz": 60.0, "log10_of_the_rate_per_second": {"r²SCAN": 7.6, "HSE06": 7.3, "DD-PBE0": 7.2, "HISS": 6.7, "HSE06, relaxed": 7.3}, "range_in_decades": 0.9, "H's_rate_over_D's": 2.1}}}, {"hop": "the proton moves to another O", "saddles_on_the_way": 2, "H_moves_Å": [2.98], "film's_change": {"furthest_move": "O by 0.45 Å", "bonds_broken": "1 In–O and 1 Al–O"}, "saddle": {"its_unstable_mode_moves_most": "H", "hydrogen": [{"nearest_O_Å": 1.213, "next_O_Å": 1.25, "between_those_O_Å": 2.41, "nearest_O's_metals": "Al at 1.85 Å (4 O), In at 2.22 Å (5 O), In at 2.23 Å (6 O)", "Bader_charge_e": 0.62}], "atoms_within_3.5_Å_of_the_moving_H_xyz": "H 0.00 0.00 0.00; O -1.02 -0.44 0.49; O 0.70 0.60 -0.84; In -1.59 1.03 -1.08; In -0.36 -2.51 0.96; O 0.97 -2.67 -0.59; O 1.04 -1.54 2.23; O 1.32 1.98 1.69; Al -2.18 -0.51 1.93; In 2.57 -1.48 -0.13; In 2.22 2.01 -0.22; In 0.98 0.05 -2.94; O -1.84 2.45 0.52; O -1.17 0.08 -2.95; In 0.74 0.32 3.11; O 3.33 0.27 0.49; O -1.42 0.59 3.04", "imaginary_wavenumber_cm⁻¹": 1077}, "end": {"hydrogen_is": "a hydroxyl", "hydrogen": [{"nearest_O_Å": 0.976, "next_O_Å": 2.03, "between_those_O_Å": 2.77, "nearest_O's_metals": "In at 2.22 Å (6 O), In at 2.24 Å (5 O), In at 2.34 Å (6 O)", "Bader_charge_e": 0.58}]}, "end_over_the_start_eV": {"r²SCAN": 0.51, "HSE06": 0.51, "DD-PBE0": 0.5, "HISS": 0.47, "HSE06, relaxed": 0.51}, "barrier_eV": {"r²SCAN": 0.86, "HSE06": 0.92, "DD-PBE0": 0.93, "HISS": 0.97, "HSE06, relaxed": 0.92}, "barrier's_range_across_methods": {"eV": 0.1, "percent_of_their_mean": 11}, "zero-point_change_eV": -0.11, "rates": {"100 °C": {"prefactor_THz": 340.0, "log10_of_the_rate_per_second": {"r²SCAN": 2.9, "HSE06": 2.1, "DD-PBE0": 2.0, "HISS": 1.5, "HSE06, relaxed": 2.1}, "range_in_decades": 1.4, "H's_rate_over_D's": 5.0}, "250 °C": {"prefactor_THz": 97.0, "log10_of_the_rate_per_second": {"r²SCAN": 5.7, "HSE06": 5.1, "DD-PBE0": 5.0, "HISS": 4.7, "HSE06, relaxed": 5.1}, "range_in_decades": 1.0, "H's_rate_over_D's": 2.9}, "400 °C": {"prefactor_THz": 54.0, "log10_of_the_rate_per_second": {"r²SCAN": 7.3, "HSE06": 6.9, "DD-PBE0": 6.8, "HISS": 6.5, "HSE06, relaxed": 6.8}, "range_in_decades": 0.8, "H's_rate_over_D's": 2.2}}}]}, {"charge": "−1", "start": {"hydrogen_is": "H on metal", "hydrogen": [{"nearest_O_Å": 2.64, "its_metals": "In at 1.78 Å (5 O)", "Bader_charge_e": -0.44}]}, "search": "22 relaxations at neighbouring places, 11 NEBs and 15 saddles", "ionising": "It can give electrons to the conduction band, as it becomes a hydroxyl. In r²SCAN the lowest such way found has its top 0.92 eV over the start. That is only an upper bound, and has no rate, since the band lies well over its true edge at this k-point.", "hops": [{"hop": "H moves among the metals", "saddles_on_the_way": 1, "H_moves_Å": [2.55], "film's_change": {"furthest_move": "In by 0.38 Å"}, "saddle": {"its_unstable_mode_moves_most": "H", "hydrogen": [{"nearest_O_Å": 2.219, "its_metals": "Al at 1.78 Å (4 O), In at 2.36 Å (5 O)", "Bader_charge_e": -0.68}], "atoms_within_3.5_Å_of_the_moving_H_xyz": "H 0.00 0.00 0.00; Al 1.58 0.37 -0.72; O 1.13 1.90 0.16; In 0.45 0.92 2.12; O 1.02 -0.55 -2.14; O -1.00 -0.52 2.16; O -0.37 -2.42 -0.41; Al -0.41 -1.57 -1.95; In -0.95 2.37 -0.53; O 2.63 -1.02 -0.11; In -1.76 -2.20 1.14; O -0.60 1.81 -2.49; O -1.94 -0.87 -2.35; O -1.17 2.72 1.55; In 1.64 -2.92 -0.04; O 2.10 -0.36 2.66", "imaginary_wavenumber_cm⁻¹": 203}, "end": {"hydrogen_is": "H on metal", "hydrogen": [{"nearest_O_Å": 2.289, "its_metals": "Al at 1.70 Å (4 O), In at 1.94 Å (4 O)", "Bader_charge_e": -0.64}]}, "end_over_the_start_eV": {"r²SCAN": 0.38, "HSE06": 0.33, "DD-PBE0": 0.34, "HISS": 0.37, "HSE06, relaxed": 0.33}, "barrier_eV": {"r²SCAN": 0.64, "HSE06": 0.65, "DD-PBE0": 0.67, "HISS": 0.77, "HSE06, relaxed": 0.65}, "barrier's_range_across_methods": {"eV": 0.12, "percent_of_their_mean": 18}, "zero-point_change_eV": -0.03, "rates": {"100 °C": {"prefactor_THz": 4.0, "log10_of_the_rate_per_second": {"r²SCAN": 3.9, "HSE06": 3.9, "DD-PBE0": 3.6, "HISS": 2.2, "HSE06, relaxed": 3.8}, "range_in_decades": 1.7, "H's_rate_over_D's": 1.2}, "250 °C": {"prefactor_THz": 3.3, "log10_of_the_rate_per_second": {"r²SCAN": 6.3, "HSE06": 6.3, "DD-PBE0": 6.1, "HISS": 5.1, "HSE06, relaxed": 6.2}, "range_in_decades": 1.2, "H's_rate_over_D's": 1.2}, "400 °C": {"prefactor_THz": 3.0, "log10_of_the_rate_per_second": {"r²SCAN": 7.7, "HSE06": 7.6, "DD-PBE0": 7.5, "HISS": 6.7, "HSE06, relaxed": 7.6}, "range_in_decades": 0.9, "H's_rate_over_D's": 1.2}}}, {"hop": "H moves among the metals", "saddles_on_the_way": 1, "H_moves_Å": [4.33], "film's_change": {"furthest_move": "O by 1.00 Å", "move_over_0.5_Å": "5 O and 1 In", "bonds_broken": "1 In–O and 1 Al–O", "bonds_made": "2 In–O"}, "saddle": {"its_unstable_mode_moves_most": "H", "hydrogen": [{"nearest_O_Å": 2.319, "its_metals": "In at 1.78 Å (4 O)", "Bader_charge_e": -0.42}], "atoms_within_3.5_Å_of_the_moving_H_xyz": "H 0.00 0.00 0.00; In 1.51 -0.92 0.21; O -0.30 2.10 -0.95; O -2.29 0.01 0.89; O 0.11 -2.49 -0.08; In -1.39 -1.88 1.16; In 0.07 0.75 -2.59; O 2.50 0.85 0.63; O 1.95 -0.24 -1.95; In -2.34 1.52 -0.57; O -0.07 -1.14 2.70; In 1.38 2.63 0.18; O 0.37 2.44 2.05; O -2.07 0.59 -2.53", "imaginary_wavenumber_cm⁻¹": 154}, "end": {"hydrogen_is": "H on metal", "hydrogen": [{"nearest_O_Å": 2.367, "its_metals": "In at 1.78 Å (4 O), In at 2.10 Å (6 O)", "Bader_charge_e": -0.42}]}, "end_over_the_start_eV": {"r²SCAN": 0.45, "HSE06": 0.55, "DD-PBE0": 0.56, "HISS": 0.64, "HSE06, relaxed": 0.54}, "barrier_eV": {"r²SCAN": 1.03, "HSE06": 1.01, "DD-PBE0": 0.99, "HISS": 0.98, "HSE06, relaxed": 1.01}, "barrier's_range_across_methods": {"eV": 0.05, "percent_of_their_mean": 5}, "zero-point_change_eV": 0.04, "rates": {"100 °C": {"prefactor_THz": 0.61, "log10_of_the_rate_per_second": {"r²SCAN": -2.2, "HSE06": -1.8, "DD-PBE0": -1.6, "HISS": -1.5, "HSE06, relaxed": -1.8}, "range_in_decades": 0.7, "H's_rate_over_D's": 1.1}, "250 °C": {"prefactor_THz": 0.8, "log10_of_the_rate_per_second": {"r²SCAN": 1.9, "HSE06": 2.2, "DD-PBE0": 2.3, "HISS": 2.4, "HSE06, relaxed": 2.2}, "range_in_decades": 0.5, "H's_rate_over_D's": 1.1}, "400 °C": {"prefactor_THz": 0.89, "log10_of_the_rate_per_second": {"r²SCAN": 4.2, "HSE06": 4.4, "DD-PBE0": 4.5, "HISS": 4.6, "HSE06, relaxed": 4.4}, "range_in_decades": 0.4, "H's_rate_over_D's": 1.1}}}]}], "note_on_the_runs": "A run of rough relaxations has up to four, with the time of all and the steps of the longest.", "run_times": ["rough r²SCAN relaxations of a search, in our DFT code, 11 runs (151 atoms): 110 to 1,227 s each on 4 vCPUs (AMD EPYC, Intel Xeon).", "rough r²SCAN bands, with their saddles and descents, in our DFT code, 33 runs (151 atoms): 312 to 3,176 s each on 4 vCPUs (AMD EPYC, Intel Xeon).", "r²SCAN saddle search and single point, in our DFT code, 6 runs (151 atoms): 162 to 329 s each on 8 vCPUs (AMD EPYC, Intel Xeon).", "single points in HSE06, DD-PBE0, HISS, with the search for lower states, in our DFT code, 10 runs (151 atoms): 37 to 65 s each on one H100.", "HSE06 saddle search and single point, in our DFT code, 5 runs (151 atoms): 29 to 33 s each on one H100.", "r²SCAN relaxation and single point, in our DFT code, 5 runs (151 atoms): 137 to 273 s each on 8 vCPUs (AMD EPYC, Intel Xeon).", "HSE06 relaxation and single point, in our DFT code, 5 runs (151 atoms): 21 to 32 s each on one H100.", "the whole cell's rough r²SCAN force constants, by finite differences, in our DFT code, 8 runs (151 atoms): 142 to 184 s each on one H100.", "single points in r²SCAN, HSE06, DD-PBE0, HISS, with the search for lower states, in our DFT code, 2 runs (151 atoms): 42 to 61 s each on one H100."]}